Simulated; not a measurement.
{"series": "A free film of polar orthorhombic (Pca2₁) Hf0.5Zr0.5O2 with (010) faces, at its crystal's own lattice, with 2 × (O replaced by 2 F) on each face of the cell", "what_changes": "the thickness", "about": "These values are gathered from the members' own records, and the series may have further members that aren't given here. A pair of members is compared in the methods that have both. The methods disagree on it if two put it in opposite orders, each by more than any stated margin, and it's otherwise too close to tell if one is within that margin. Signs are counted likewise. A percentage is null where the mean size is within the margin. Agreement between methods doesn't show that they're right.", "quantities": [{"quantity": "the mean surface energy of its two faces, against free HF and H2O at 0 K, in J/m²", "methods_and_checks": ["Single points, in VASP unless another code is named, on r²SCAN+rVV10 structures that the learned potential PET-MAD searched, at 0 K with static nuclei. One-shot HSE06 is HSE06's energy and levels on r²SCAN+rVV10's orbitals, without self-consistency. It hasn't been checked against measurements. A search with twice the effort, from another seed, found a lower form, by over 0.02 J/m², in 3 of 34 films with an ending or moved ions that keep their phase. The largest gain was 0.09 J/m², or 8% of their mean surface energy. The records give the forms so found, but a film with no such start may have missed as much."], "members": [{"member": "2 layers", "note": "A film that we count as having left this phase is 0.13 J/m² lower in r²SCAN+rVV10. Any faces with which it leaves its phase are passed over, so its faces needn't be those that it has at other thicknesses. It lies on another cut of the crystal than the one that breaks the fewest bonds, on which it ended higher or left its phase. Like films may lie on either cut, and a difference between them can be mainly due to that. The bare film that its change counts from lies on another cut of the crystal, so that change includes rearranging the film from one cut to the other. The bare film that its change counts from is only metastable, 0.45 J/m² over one that has left the phase, in r²SCAN+rVV10. It's so thin that its middle lacks one of the crystal's sorts of anion, so our marks don't show whether it keeps the crystal's polarisation, and no shift is given.", "r²SCAN+rVV10": -1.317, "r²SCAN": -1.446, "PBEsol": -1.195, "LDA": -1.35, "one-shot HSE06": -1.293, "HSE06": -1.296}, {"member": "4 layers", "note": "It lies on another cut of the crystal than the one that breaks the fewest bonds, on which it ended higher or left its phase. Like films may lie on either cut, and a difference between them can be mainly due to that. The bare film that its change counts from lies on another cut of the crystal, so that change includes rearranging the film from one cut to the other. The bare film that its change counts from is only metastable, 0.34 J/m² over one that has left the phase, in r²SCAN+rVV10.", "r²SCAN+rVV10": -1.319, "r²SCAN": -1.462, "PBEsol": -1.21, "LDA": -1.367, "one-shot HSE06": -1.312, "HSE06": -1.315}, {"member": "6 layers", "note": "It lies on another cut of the crystal than the one that breaks the fewest bonds, on which it ended higher or left its phase. Like films may lie on either cut, and a difference between them can be mainly due to that. The bare film that its change counts from lies on another cut of the crystal, so that change includes rearranging the film from one cut to the other. The bare film that its change counts from is only metastable, 0.40 J/m² over one that has left the phase, in r²SCAN+rVV10.", "r²SCAN+rVV10": -1.316, "r²SCAN": -1.463, "PBEsol": -1.211, "LDA": -1.365, "one-shot HSE06": -1.314, "HSE06": -1.317}, {"member": "8 layers", "note": "It lies on another cut of the crystal than the one that breaks the fewest bonds, on which it ended higher or left its phase. Like films may lie on either cut, and a difference between them can be mainly due to that. The bare film that its change counts from lies on another cut of the crystal, so that change includes rearranging the film from one cut to the other. The bare film that its change counts from is only metastable, 0.12 J/m² over one that has left the phase, in r²SCAN+rVV10.", "r²SCAN+rVV10": -1.316, "r²SCAN": -1.463, "PBEsol": -1.212, "LDA": -1.369, "one-shot HSE06": -1.313, "HSE06": -1.317}], "agreement": {"margin": 0.02, "all methods": {"on_each_member's_sign": {"agree": 4, "disagree": 0}, "on_each_pair's_order": {"agree": 0, "disagree": 0, "too_close_to_tell": 6}}, "r²SCAN against r²SCAN+rVV10": {"on_each_member's_sign": {"agree": 4, "disagree": 0}, "on_each_pair's_order": {"agree": 0, "disagree": 0, "too_close_to_tell": 6}, "mean_difference": -0.142, "mean_absolute_difference_as_percent_of_the_mean_size": 10.7, "mean_absolute_difference_in_changes_between_members_as_percent_of_their_mean_size": null}, "PBEsol against r²SCAN+rVV10": {"on_each_member's_sign": {"agree": 4, "disagree": 0}, "on_each_pair's_order": {"agree": 0, "disagree": 0, "too_close_to_tell": 6}, "mean_difference": 0.11, "mean_absolute_difference_as_percent_of_the_mean_size": 8.4, "mean_absolute_difference_in_changes_between_members_as_percent_of_their_mean_size": null}, "LDA against r²SCAN+rVV10": {"on_each_member's_sign": {"agree": 4, "disagree": 0}, "on_each_pair's_order": {"agree": 0, "disagree": 0, "too_close_to_tell": 6}, "mean_difference": -0.0458, "mean_absolute_difference_as_percent_of_the_mean_size": 3.5, "mean_absolute_difference_in_changes_between_members_as_percent_of_their_mean_size": null}, "one-shot HSE06 against r²SCAN+rVV10": {"on_each_member's_sign": {"agree": 4, "disagree": 0}, "on_each_pair's_order": {"agree": 0, "disagree": 0, "too_close_to_tell": 6}, "mean_difference": 0.009, "mean_absolute_difference_as_percent_of_the_mean_size": 0.7, "mean_absolute_difference_in_changes_between_members_as_percent_of_their_mean_size": null}, "HSE06 against r²SCAN+rVV10": {"on_each_member's_sign": {"agree": 4, "disagree": 0}, "on_each_pair's_order": {"agree": 0, "disagree": 0, "too_close_to_tell": 6}, "mean_difference": 0.00575, "mean_absolute_difference_as_percent_of_the_mean_size": 0.5, "mean_absolute_difference_in_changes_between_members_as_percent_of_their_mean_size": null}}}, {"quantity": "the film's energy over the compound's usual crystal, against free HF and H2O at 0 K, in meV per cation", "methods_and_checks": ["Single points, in VASP unless another code is named, on r²SCAN+rVV10 structures that the learned potential PET-MAD searched, at 0 K with static nuclei. One-shot HSE06 is HSE06's energy and levels on r²SCAN+rVV10's orbitals, without self-consistency. It hasn't been checked against measurements. A search with twice the effort, from another seed, found a lower form, by over 0.02 J/m², in 3 of 34 films with an ending or moved ions that keep their phase. The largest gain was 0.09 J/m², or 8% of their mean surface energy. The records give the forms so found, but a film with no such start may have missed as much."], "members": [{"member": "2 layers", "note": "A film that we count as having left this phase is 0.13 J/m² lower in r²SCAN+rVV10. Any faces with which it leaves its phase are passed over, so its faces needn't be those that it has at other thicknesses. It lies on another cut of the crystal than the one that breaks the fewest bonds, on which it ended higher or left its phase. Like films may lie on either cut, and a difference between them can be mainly due to that. The bare film that its change counts from lies on another cut of the crystal, so that change includes rearranging the film from one cut to the other. The bare film that its change counts from is only metastable, 0.45 J/m² over one that has left the phase, in r²SCAN+rVV10. It's so thin that its middle lacks one of the crystal's sorts of anion, so our marks don't show whether it keeps the crystal's polarisation, and no shift is given.", "r²SCAN+rVV10": -1053.2, "r²SCAN": -1144.0, "PBEsol": -935.1, "LDA": -1076.0, "one-shot HSE06": -1005.6, "HSE06": -1008.1}, {"member": "4 layers", "note": "It lies on another cut of the crystal than the one that breaks the fewest bonds, on which it ended higher or left its phase. Like films may lie on either cut, and a difference between them can be mainly due to that. The bare film that its change counts from lies on another cut of the crystal, so that change includes rearranging the film from one cut to the other. The bare film that its change counts from is only metastable, 0.34 J/m² over one that has left the phase, in r²SCAN+rVV10.", "r²SCAN+rVV10": -507.9, "r²SCAN": -551.3, "PBEsol": -446.5, "LDA": -523.3, "one-shot HSE06": -477.5, "HSE06": -478.6}, {"member": "6 layers", "note": "It lies on another cut of the crystal than the one that breaks the fewest bonds, on which it ended higher or left its phase. Like films may lie on either cut, and a difference between them can be mainly due to that. The bare film that its change counts from lies on another cut of the crystal, so that change includes rearranging the film from one cut to the other. The bare film that its change counts from is only metastable, 0.40 J/m² over one that has left the phase, in r²SCAN+rVV10.", "r²SCAN+rVV10": -325.0, "r²SCAN": -349.6, "PBEsol": -279.3, "LDA": -334.0, "one-shot HSE06": -296.9, "HSE06": -297.5}, {"member": "8 layers", "note": "It lies on another cut of the crystal than the one that breaks the fewest bonds, on which it ended higher or left its phase. Like films may lie on either cut, and a difference between them can be mainly due to that. The bare film that its change counts from lies on another cut of the crystal, so that change includes rearranging the film from one cut to the other. The bare film that its change counts from is only metastable, 0.12 J/m² over one that has left the phase, in r²SCAN+rVV10.", "r²SCAN+rVV10": -234.1, "r²SCAN": -248.7, "PBEsol": -195.9, "LDA": -240.4, "one-shot HSE06": -206.1, "HSE06": -206.4}], "agreement": {"margin": 3.0, "all methods": {"on_each_member's_sign": {"agree": 4, "disagree": 0}, "on_each_pair's_order": {"agree": 6, "disagree": 0}}, "r²SCAN against r²SCAN+rVV10": {"on_each_member's_sign": {"agree": 4, "disagree": 0}, "on_each_pair's_order": {"agree": 6, "disagree": 0}, "mean_difference": -43.3, "mean_absolute_difference_as_percent_of_the_mean_size": 8.2, "mean_absolute_difference_in_changes_between_members_as_percent_of_their_mean_size": 9.4}, "PBEsol against r²SCAN+rVV10": {"on_each_member's_sign": {"agree": 4, "disagree": 0}, "on_each_pair's_order": {"agree": 6, "disagree": 0}, "mean_difference": 65.8, "mean_absolute_difference_as_percent_of_the_mean_size": 12.4, "mean_absolute_difference_in_changes_between_members_as_percent_of_their_mean_size": 9.7}, "LDA against r²SCAN+rVV10": {"on_each_member's_sign": {"agree": 4, "disagree": 0}, "on_each_pair's_order": {"agree": 6, "disagree": 0}, "mean_difference": -13.4, "mean_absolute_difference_as_percent_of_the_mean_size": 2.5, "mean_absolute_difference_in_changes_between_members_as_percent_of_their_mean_size": 2.1}, "one-shot HSE06 against r²SCAN+rVV10": {"on_each_member's_sign": {"agree": 4, "disagree": 0}, "on_each_pair's_order": {"agree": 6, "disagree": 0}, "mean_difference": 33.5, "mean_absolute_difference_as_percent_of_the_mean_size": 6.3, "mean_absolute_difference_in_changes_between_members_as_percent_of_their_mean_size": 2.3}, "HSE06 against r²SCAN+rVV10": {"on_each_member's_sign": {"agree": 4, "disagree": 0}, "on_each_pair's_order": {"agree": 6, "disagree": 0}, "mean_difference": 32.4, "mean_absolute_difference_as_percent_of_the_mean_size": 6.1, "mean_absolute_difference_in_changes_between_members_as_percent_of_their_mean_size": 2.1}}}, {"quantity": "the film's gap, in eV", "methods_and_checks": ["Single points, in VASP unless another code is named, on r²SCAN+rVV10 structures that the learned potential PET-MAD searched, at 0 K with static nuclei. One-shot HSE06 is HSE06's energy and levels on r²SCAN+rVV10's orbitals, without self-consistency. The crystals' ionisation energies in HSE06, one-shot or self-consistent, against 9 from photoemission on oxides and GaN: 7% off on average (our mark is 10%), and 3 are too large in size; the changes between them are 71% off (mark 50%), and 24 of 27 go the right way. This missed our marks. A search with twice the effort, from another seed, found a lower form, by over 0.02 J/m², in 3 of 34 films with an ending or moved ions that keep their phase. The largest gain was 0.09 J/m², or 8% of their mean surface energy. The records give the forms so found, but a film with no such start may have missed as much. One-shot gaps are wider than self-consistent ones by 10% in TiO2, 32% in CeO2, and within 5% of them in our other compounds that had both."], "members": [{"member": "2 layers", "note": "A film that we count as having left this phase is 0.13 J/m² lower in r²SCAN+rVV10. Any faces with which it leaves its phase are passed over, so its faces needn't be those that it has at other thicknesses. It lies on another cut of the crystal than the one that breaks the fewest bonds, on which it ended higher or left its phase. Like films may lie on either cut, and a difference between them can be mainly due to that. The bare film that its change counts from lies on another cut of the crystal, so that change includes rearranging the film from one cut to the other. The bare film that its change counts from is only metastable, 0.45 J/m² over one that has left the phase, in r²SCAN+rVV10. It's so thin that its middle lacks one of the crystal's sorts of anion, so our marks don't show whether it keeps the crystal's polarisation, and no shift is given.", "r²SCAN+rVV10": 4.87, "one-shot HSE06": 6.18, "HSE06": 6.09}, {"member": "4 layers", "note": "It lies on another cut of the crystal than the one that breaks the fewest bonds, on which it ended higher or left its phase. Like films may lie on either cut, and a difference between them can be mainly due to that. The bare film that its change counts from lies on another cut of the crystal, so that change includes rearranging the film from one cut to the other. The bare film that its change counts from is only metastable, 0.34 J/m² over one that has left the phase, in r²SCAN+rVV10.", "r²SCAN+rVV10": 4.69, "one-shot HSE06": 5.96, "HSE06": 5.87}, {"member": "6 layers", "note": "It lies on another cut of the crystal than the one that breaks the fewest bonds, on which it ended higher or left its phase. Like films may lie on either cut, and a difference between them can be mainly due to that. The bare film that its change counts from lies on another cut of the crystal, so that change includes rearranging the film from one cut to the other. The bare film that its change counts from is only metastable, 0.40 J/m² over one that has left the phase, in r²SCAN+rVV10.", "r²SCAN+rVV10": 4.62, "one-shot HSE06": 5.86, "HSE06": 5.77}, {"member": "8 layers", "note": "It lies on another cut of the crystal than the one that breaks the fewest bonds, on which it ended higher or left its phase. Like films may lie on either cut, and a difference between them can be mainly due to that. The bare film that its change counts from lies on another cut of the crystal, so that change includes rearranging the film from one cut to the other. The bare film that its change counts from is only metastable, 0.12 J/m² over one that has left the phase, in r²SCAN+rVV10.", "r²SCAN+rVV10": 4.59, "one-shot HSE06": 5.83, "HSE06": 5.74}], "agreement": {"margin": 0.05, "all methods": {"on_each_member's_sign": {"agree": 4, "disagree": 0}, "on_each_pair's_order": {"agree": 5, "disagree": 0, "too_close_to_tell": 1}}, "one-shot HSE06 against r²SCAN+rVV10": {"on_each_member's_sign": {"agree": 4, "disagree": 0}, "on_each_pair's_order": {"agree": 5, "disagree": 0, "too_close_to_tell": 1}, "mean_difference": 1.26, "mean_absolute_difference_as_percent_of_the_mean_size": 27.0, "mean_absolute_difference_in_changes_between_members_as_percent_of_their_mean_size": 26.4}, "HSE06 against r²SCAN+rVV10": {"on_each_member's_sign": {"agree": 4, "disagree": 0}, "on_each_pair's_order": {"agree": 5, "disagree": 0, "too_close_to_tell": 1}, "mean_difference": 1.17, "mean_absolute_difference_as_percent_of_the_mean_size": 25.0, "mean_absolute_difference_in_changes_between_members_as_percent_of_their_mean_size": 26.4}}}, {"quantity": "the crystal's ionisation energy through the film's faces, as their mean, in eV", "methods_and_checks": ["Single points, in VASP unless another code is named, on r²SCAN+rVV10 structures that the learned potential PET-MAD searched, at 0 K with static nuclei. One-shot HSE06 is HSE06's energy and levels on r²SCAN+rVV10's orbitals, without self-consistency. The crystals' ionisation energies in HSE06, one-shot or self-consistent, against 9 from photoemission on oxides and GaN: 7% off on average (our mark is 10%), and 3 are too large in size; the changes between them are 71% off (mark 50%), and 24 of 27 go the right way. This missed our marks. A search with twice the effort, from another seed, found a lower form, by over 0.02 J/m², in 3 of 34 films with an ending or moved ions that keep their phase. The largest gain was 0.09 J/m², or 8% of their mean surface energy. The records give the forms so found, but a film with no such start may have missed as much. One-shot gaps are wider than self-consistent ones by 10% in TiO2, 32% in CeO2, and within 5% of them in our other compounds that had both."], "members": [{"member": "2 layers", "note": "A film that we count as having left this phase is 0.13 J/m² lower in r²SCAN+rVV10. Any faces with which it leaves its phase are passed over, so its faces needn't be those that it has at other thicknesses. It lies on another cut of the crystal than the one that breaks the fewest bonds, on which it ended higher or left its phase. Like films may lie on either cut, and a difference between them can be mainly due to that. The bare film that its change counts from lies on another cut of the crystal, so that change includes rearranging the film from one cut to the other. The bare film that its change counts from is only metastable, 0.45 J/m² over one that has left the phase, in r²SCAN+rVV10. It's so thin that its middle lacks one of the crystal's sorts of anion, so our marks don't show whether it keeps the crystal's polarisation, and no shift is given.", "r²SCAN+rVV10": 8.59, "one-shot HSE06": 9.34, "HSE06": 9.4}, {"member": "4 layers", "note": "It lies on another cut of the crystal than the one that breaks the fewest bonds, on which it ended higher or left its phase. Like films may lie on either cut, and a difference between them can be mainly due to that. The bare film that its change counts from lies on another cut of the crystal, so that change includes rearranging the film from one cut to the other. The bare film that its change counts from is only metastable, 0.34 J/m² over one that has left the phase, in r²SCAN+rVV10.", "r²SCAN+rVV10": 8.14, "one-shot HSE06": 8.89, "HSE06": 8.94}, {"member": "6 layers", "note": "It lies on another cut of the crystal than the one that breaks the fewest bonds, on which it ended higher or left its phase. Like films may lie on either cut, and a difference between them can be mainly due to that. The bare film that its change counts from lies on another cut of the crystal, so that change includes rearranging the film from one cut to the other. The bare film that its change counts from is only metastable, 0.40 J/m² over one that has left the phase, in r²SCAN+rVV10.", "r²SCAN+rVV10": 8.07, "one-shot HSE06": 8.82, "HSE06": 8.87}, {"member": "8 layers", "note": "It lies on another cut of the crystal than the one that breaks the fewest bonds, on which it ended higher or left its phase. Like films may lie on either cut, and a difference between them can be mainly due to that. The bare film that its change counts from lies on another cut of the crystal, so that change includes rearranging the film from one cut to the other. The bare film that its change counts from is only metastable, 0.12 J/m² over one that has left the phase, in r²SCAN+rVV10.", "r²SCAN+rVV10": 8.06, "one-shot HSE06": 8.81, "HSE06": 8.86}], "agreement": {"margin": 0.05, "all methods": {"on_each_member's_sign": {"agree": 4, "disagree": 0}, "on_each_pair's_order": {"agree": 5, "disagree": 0, "too_close_to_tell": 1}}, "one-shot HSE06 against r²SCAN+rVV10": {"on_each_member's_sign": {"agree": 4, "disagree": 0}, "on_each_pair's_order": {"agree": 5, "disagree": 0, "too_close_to_tell": 1}, "mean_difference": 0.75, "mean_absolute_difference_as_percent_of_the_mean_size": 9.1, "mean_absolute_difference_in_changes_between_members_as_percent_of_their_mean_size": 0.0}, "HSE06 against r²SCAN+rVV10": {"on_each_member's_sign": {"agree": 4, "disagree": 0}, "on_each_pair's_order": {"agree": 5, "disagree": 0, "too_close_to_tell": 1}, "mean_difference": 0.802, "mean_absolute_difference_as_percent_of_the_mean_size": 9.8, "mean_absolute_difference_in_changes_between_members_as_percent_of_their_mean_size": 1.8}}}, {"quantity": "the energy of the change from the bare film, against free HF and H2O at 0 K, in eV for each (O replaced by 2 F)", "methods_and_checks": ["Single points, in VASP unless another code is named, on r²SCAN+rVV10 structures that the learned potential PET-MAD searched, at 0 K with static nuclei. One-shot HSE06 is HSE06's energy and levels on r²SCAN+rVV10's orbitals, without self-consistency. It hasn't been checked against measurements. A search with twice the effort, from another seed, found a lower form, by over 0.02 J/m², in 3 of 34 films with an ending or moved ions that keep their phase. The largest gain was 0.09 J/m², or 8% of their mean surface energy. The records give the forms so found, but a film with no such start may have missed as much."], "members": [{"member": "2 layers", "note": "A film that we count as having left this phase is 0.13 J/m² lower in r²SCAN+rVV10. Any faces with which it leaves its phase are passed over, so its faces needn't be those that it has at other thicknesses. It lies on another cut of the crystal than the one that breaks the fewest bonds, on which it ended higher or left its phase. Like films may lie on either cut, and a difference between them can be mainly due to that. The bare film that its change counts from lies on another cut of the crystal, so that change includes rearranging the film from one cut to the other. The bare film that its change counts from is only metastable, 0.45 J/m² over one that has left the phase, in r²SCAN+rVV10. It's so thin that its middle lacks one of the crystal's sorts of anion, so our marks don't show whether it keeps the crystal's polarisation, and no shift is given.", "r²SCAN+rVV10": -2.802, "r²SCAN": -2.72, "PBEsol": -2.382, "LDA": -2.692, "one-shot HSE06": -2.476, "HSE06": -2.475}, {"member": "4 layers", "note": "It lies on another cut of the crystal than the one that breaks the fewest bonds, on which it ended higher or left its phase. Like films may lie on either cut, and a difference between them can be mainly due to that. The bare film that its change counts from lies on another cut of the crystal, so that change includes rearranging the film from one cut to the other. The bare film that its change counts from is only metastable, 0.34 J/m² over one that has left the phase, in r²SCAN+rVV10.", "r²SCAN+rVV10": -2.902, "r²SCAN": -2.823, "PBEsol": -2.486, "LDA": -2.797, "one-shot HSE06": -2.591, "HSE06": -2.591}, {"member": "6 layers", "note": "It lies on another cut of the crystal than the one that breaks the fewest bonds, on which it ended higher or left its phase. Like films may lie on either cut, and a difference between them can be mainly due to that. The bare film that its change counts from lies on another cut of the crystal, so that change includes rearranging the film from one cut to the other. The bare film that its change counts from is only metastable, 0.40 J/m² over one that has left the phase, in r²SCAN+rVV10.", "r²SCAN+rVV10": -2.916, "r²SCAN": -2.839, "PBEsol": -2.5, "LDA": -2.81, "one-shot HSE06": -2.608, "HSE06": -2.608}, {"member": "8 layers", "note": "It lies on another cut of the crystal than the one that breaks the fewest bonds, on which it ended higher or left its phase. Like films may lie on either cut, and a difference between them can be mainly due to that. The bare film that its change counts from lies on another cut of the crystal, so that change includes rearranging the film from one cut to the other. The bare film that its change counts from is only metastable, 0.12 J/m² over one that has left the phase, in r²SCAN+rVV10.", "r²SCAN+rVV10": -2.917, "r²SCAN": -2.839, "PBEsol": -2.501, "LDA": -2.812, "one-shot HSE06": -2.608, "HSE06": -2.608}], "agreement": {"margin": 0.03, "all methods": {"on_each_member's_sign": {"agree": 4, "disagree": 0}, "on_each_pair's_order": {"agree": 3, "disagree": 0, "too_close_to_tell": 3}}, "r²SCAN against r²SCAN+rVV10": {"on_each_member's_sign": {"agree": 4, "disagree": 0}, "on_each_pair's_order": {"agree": 3, "disagree": 0, "too_close_to_tell": 3}, "mean_difference": 0.079, "mean_absolute_difference_as_percent_of_the_mean_size": 2.7, "mean_absolute_difference_in_changes_between_members_as_percent_of_their_mean_size": 4.5}, "PBEsol against r²SCAN+rVV10": {"on_each_member's_sign": {"agree": 4, "disagree": 0}, "on_each_pair's_order": {"agree": 3, "disagree": 0, "too_close_to_tell": 3}, "mean_difference": 0.417, "mean_absolute_difference_as_percent_of_the_mean_size": 14.5, "mean_absolute_difference_in_changes_between_members_as_percent_of_their_mean_size": 3.3}, "LDA against r²SCAN+rVV10": {"on_each_member's_sign": {"agree": 4, "disagree": 0}, "on_each_pair's_order": {"agree": 3, "disagree": 0, "too_close_to_tell": 3}, "mean_difference": 0.106, "mean_absolute_difference_as_percent_of_the_mean_size": 3.7, "mean_absolute_difference_in_changes_between_members_as_percent_of_their_mean_size": 4.5}, "one-shot HSE06 against r²SCAN+rVV10": {"on_each_member's_sign": {"agree": 4, "disagree": 0}, "on_each_pair's_order": {"agree": 3, "disagree": 0, "too_close_to_tell": 3}, "mean_difference": 0.313, "mean_absolute_difference_as_percent_of_the_mean_size": 10.9, "mean_absolute_difference_in_changes_between_members_as_percent_of_their_mean_size": 15.6}, "HSE06 against r²SCAN+rVV10": {"on_each_member's_sign": {"agree": 4, "disagree": 0}, "on_each_pair's_order": {"agree": 3, "disagree": 0, "too_close_to_tell": 3}, "mean_difference": 0.314, "mean_absolute_difference_as_percent_of_the_mean_size": 10.9, "mean_absolute_difference_in_changes_between_members_as_percent_of_their_mean_size": 16.4}}}, {"quantity": "the mean surface stress, in N/m", "methods_and_checks": ["Single points, in VASP unless another code is named, on r²SCAN+rVV10 structures that the learned potential PET-MAD searched, at 0 K with static nuclei. One-shot HSE06 is HSE06's energy and levels on r²SCAN+rVV10's orbitals, without self-consistency. It hasn't been checked against measurements. A search with twice the effort, from another seed, found a lower form, by over 0.02 J/m², in 3 of 34 films with an ending or moved ions that keep their phase. The largest gain was 0.09 J/m², or 8% of their mean surface energy. The records give the forms so found, but a film with no such start may have missed as much."], "members": [{"member": "2 layers", "note": "A film that we count as having left this phase is 0.13 J/m² lower in r²SCAN+rVV10. Any faces with which it leaves its phase are passed over, so its faces needn't be those that it has at other thicknesses. It lies on another cut of the crystal than the one that breaks the fewest bonds, on which it ended higher or left its phase. Like films may lie on either cut, and a difference between them can be mainly due to that. The bare film that its change counts from lies on another cut of the crystal, so that change includes rearranging the film from one cut to the other. The bare film that its change counts from is only metastable, 0.45 J/m² over one that has left the phase, in r²SCAN+rVV10. It's so thin that its middle lacks one of the crystal's sorts of anion, so our marks don't show whether it keeps the crystal's polarisation, and no shift is given.", "r²SCAN+rVV10": 0.83}, {"member": "4 layers", "note": "It lies on another cut of the crystal than the one that breaks the fewest bonds, on which it ended higher or left its phase. Like films may lie on either cut, and a difference between them can be mainly due to that. The bare film that its change counts from lies on another cut of the crystal, so that change includes rearranging the film from one cut to the other. The bare film that its change counts from is only metastable, 0.34 J/m² over one that has left the phase, in r²SCAN+rVV10.", "r²SCAN+rVV10": 0.64}, {"member": "6 layers", "note": "It lies on another cut of the crystal than the one that breaks the fewest bonds, on which it ended higher or left its phase. Like films may lie on either cut, and a difference between them can be mainly due to that. The bare film that its change counts from lies on another cut of the crystal, so that change includes rearranging the film from one cut to the other. The bare film that its change counts from is only metastable, 0.40 J/m² over one that has left the phase, in r²SCAN+rVV10.", "r²SCAN+rVV10": 0.66}, {"member": "8 layers", "note": "It lies on another cut of the crystal than the one that breaks the fewest bonds, on which it ended higher or left its phase. Like films may lie on either cut, and a difference between them can be mainly due to that. The bare film that its change counts from lies on another cut of the crystal, so that change includes rearranging the film from one cut to the other. The bare film that its change counts from is only metastable, 0.12 J/m² over one that has left the phase, in r²SCAN+rVV10.", "r²SCAN+rVV10": 0.6}]}, {"quantity": "the polar shift in the film's middle, as a percentage of the crystal's", "methods_and_checks": ["Single points, in VASP unless another code is named, on r²SCAN+rVV10 structures that the learned potential PET-MAD searched, at 0 K with static nuclei. One-shot HSE06 is HSE06's energy and levels on r²SCAN+rVV10's orbitals, without self-consistency. It hasn't been checked against measurements. A search with twice the effort, from another seed, found a lower form, by over 0.02 J/m², in 3 of 34 films with an ending or moved ions that keep their phase. The largest gain was 0.09 J/m², or 8% of their mean surface energy. The records give the forms so found, but a film with no such start may have missed as much."], "members": [{"member": "2 layers", "note": "A film that we count as having left this phase is 0.13 J/m² lower in r²SCAN+rVV10. Any faces with which it leaves its phase are passed over, so its faces needn't be those that it has at other thicknesses. It lies on another cut of the crystal than the one that breaks the fewest bonds, on which it ended higher or left its phase. Like films may lie on either cut, and a difference between them can be mainly due to that. The bare film that its change counts from lies on another cut of the crystal, so that change includes rearranging the film from one cut to the other. The bare film that its change counts from is only metastable, 0.45 J/m² over one that has left the phase, in r²SCAN+rVV10. It's so thin that its middle lacks one of the crystal's sorts of anion, so our marks don't show whether it keeps the crystal's polarisation, and no shift is given."}, {"member": "4 layers", "note": "It lies on another cut of the crystal than the one that breaks the fewest bonds, on which it ended higher or left its phase. Like films may lie on either cut, and a difference between them can be mainly due to that. The bare film that its change counts from lies on another cut of the crystal, so that change includes rearranging the film from one cut to the other. The bare film that its change counts from is only metastable, 0.34 J/m² over one that has left the phase, in r²SCAN+rVV10.", "r²SCAN+rVV10": 93.0}, {"member": "6 layers", "note": "It lies on another cut of the crystal than the one that breaks the fewest bonds, on which it ended higher or left its phase. Like films may lie on either cut, and a difference between them can be mainly due to that. The bare film that its change counts from lies on another cut of the crystal, so that change includes rearranging the film from one cut to the other. The bare film that its change counts from is only metastable, 0.40 J/m² over one that has left the phase, in r²SCAN+rVV10.", "r²SCAN+rVV10": 97.0}, {"member": "8 layers", "note": "It lies on another cut of the crystal than the one that breaks the fewest bonds, on which it ended higher or left its phase. Like films may lie on either cut, and a difference between them can be mainly due to that. The bare film that its change counts from lies on another cut of the crystal, so that change includes rearranging the film from one cut to the other. The bare film that its change counts from is only metastable, 0.12 J/m² over one that has left the phase, in r²SCAN+rVV10.", "r²SCAN+rVV10": 99.0}]}]}